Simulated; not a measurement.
{"formula": "H5As3O10", "space_group": "P-1", "property": "surface energy and band edges", "of": {"face": "(0 1 -1)", "termination": "half a plane of H, with H at 0.14 Å and O at 0.94 Å beneath it as cut"}, "method": {"name": "r²SCAN+rVV10 on a slab, with HSE06 for the band edges that are marked so", "program": "dft", "known_error": "In our tests on ten faces, ionisation energies were on average 0.4 eV off in HSE06 and 0.8 in r²SCAN, and up to 1.1 and 1.7 too low (MgO), and seven faces' affinities 0.3 and 0.4 eV off on average, and up to 0.9 and 1.2; the surface energy is untested."}, "notes": ["Layers, chains or molecules can stay where the learned potential left them, with forces under the limit, so the outer atoms' moves are unsure.", "The cut leaves half of one plane on each side, and a face that ends in a whole plane can have very different values.", "The slab is bare and stoichiometric. A learned potential (PET-OMat) chose its cut and starting positions, from which r²SCAN+rVV10 relaxed it, with its middle held. A reconstruction may have been missed.", "The remaining notes are on the crystal's structure and ground state.", "The gap in r²SCAN+rVV10 is typically 20 to 30% too narrow, by our tests."], "caution": "Some of these results are doubtful; see the notes after them.", "values": {"surface_energy_J_per_m2": 0.28, "ionisation_energy_eV": 7.78, "electron_affinity_eV": 3.59, "ionisation_energy_hse06_eV": 8.69, "electron_affinity_hse06_eV": 3.15, "gap_at_face_eV": 4.18, "tensile_surface_stress_averaged_over_directions_N_per_m": 0.4, "outer_atoms_move_out_from_slab_middle_A": {"H": -1.04}}, "structure": {"cell": {"a": 4.666, "b": 5.645, "c": 7.128, "alpha": 100.49, "beta": 98.03, "gamma": 100.67}, "sites": [["H", "1a", 0, 0, 0], ["H", "2i", 0.2205, 0.6654, 0.8937], ["H", "2i", 0.439, 0.3009, 0.3293], ["As", "1f", 0.5, 0, 0.5], ["As", "2i", 0.1079, 0.2591, 0.7727], ["O", "2i", 0.0004, 0.794, 0.021], ["O", "2i", 0.1817, 0.735, 0.3979], ["O", "2i", 0.3228, 0.5515, 0.8169], ["O", "2i", 0.3341, 0.0633, 0.7229], ["O", "2i", 0.3096, 0.1986, 0.3945]], "relaxed_in": "r²SCAN+rVV10", "starting_structure": "a calculated one from the Materials Project", "slab": {"atoms": 180, "thickness_A": 23.9, "surface_cell": {"a": 8.25, "b": 9.33, "gamma": 104.3}}}, "ground_state": {"method": "r²SCAN+rVV10", "program": "dft", "energy_above_hull_meV_per_atom": 0, "magnetic_order": "none"}, "notes_on_the_results": {"notes": ["Relaxing forms new H–O bonds of 1.02 Å in place of severed ones.", "It moves H atoms by up to 1.9 Å, so the values are of a face that has rearranged, and may no longer end as it was cut.", "The cut breaks 2.7 H–O (1.20 Å) bonds per nm², besides 5.4 H···O (1.82 Å) hydrogen bonds, for the two new faces together."]}, "run_times": {"this_property": ["The learned potential PET-OMat, first guess at the structure, which DFT may not use (18 atoms): 11 s on 4 vCPUs (AMD EPYC).", "The learned potential PET-OMat, screening and relaxations of candidate slabs, 4 runs: from 2.3 min (at most 128 atoms, 1 face) to 13 min (at most 128 atoms, 14 faces) on 16 vCPUs (AMD EPYC), summing to 29 min.", "r²SCAN+rVV10 relaxation in a fixed cell, 6 runs (cell with vacuum): from 22 s (36 atoms, 12 k-points, 10 steps) to 85 s (108 atoms, 4 k-points, 16 steps) on 16 vCPUs (AMD EPYC), summing to 4.7 min.", "r²SCAN+rVV10 single point, 12 runs: from 6 s (18 atoms, 75 k-points) to 61 s (180 atoms, 9 k-points, cell with vacuum) on 16 vCPUs (AMD EPYC), summing to 4.0 min.", "r²SCAN+rVV10 single point with band energies, 3 runs (cell with vacuum): from 32 s (54 atoms, 15 k-points, bands at 29 k-points) to 2.0 min (180 atoms, 9 k-points, bands at 17 k-points) on 16 vCPUs (AMD EPYC), summing to 3.6 min.", "r²SCAN+rVV10 single point with band energies, 2 runs (18 atoms, bands at 1 k-point): 6 s (30 k-points) and 9 s (48 k-points) on 4 vCPUs (AMD EPYC).", "HSE06 single point with band energies (18 atoms, 30 k-points, bands at 2 k-points): 14 s on 16 vCPUs (AMD EPYC).", "HSE06 single point, 3 runs (cell with vacuum): from 18 s (36 atoms, 6 k-points) to 1.8 min (108 atoms, 4 k-points) on 16 vCPUs (AMD EPYC), summing to 3.1 min.", "Together these used 12 vCPU-hours.", "These runs were for 3 cuts of its faces together."]}}